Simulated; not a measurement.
{"formula": "MnNi2Pt9", "space_group": "P4/mmm", "property": "magnetocrystalline anisotropy and orbital moments", "method": {"name": "r²SCAN with spin–orbit coupling, by second variation with a local stand-in for r²SCAN's exchange–correlation kernel in the spins' response", "program": "dft", "known_error": "On 20 ferromagnetic metals in our tests, given their measured structures and orders, it had the measured easy direction for 15 and the anisotropy constant within a factor of two for 10, but another order can reverse its sign."}, "notes": ["Orbital moments are means over a site's atoms, within atomic spheres, in second variation, and positive where parallel to the atom's spin.", "With so heavy an element, second variation can be a third off a self-consistent result.", "The finest k-mesh has 7,776 points, with 103 empty bands and a smearing of 0.1 eV.", "The anisotropy is for 0 K, and includes the dipolar energy. We haven't tested the orbital moments against measurements.", "An element's sites are numbered as they come in the structure.", "The remaining notes are on the crystal's structure and ground state.", "r²SCAN can give a metal moments that are too large, or that the real one lacks, and can choose the wrong order."], "values": {"anisotropy_constant_MJ_per_m3": -0.84, "anisotropy_energy_meV_per_magnetic_atom": -0.3, "easy_plane_at_right_angles_to": "c", "direction_is_clear_of_the_k_point_error": true, "field_that_turns_it_out_of_the_plane_T": 4.0, "spin_magnetisation_T": 0.52, "orbital_moments_μB": {"spins along c": {"Mn": 0.018, "Ni": -0.011, "Pt1": 0.02, "Pt2": 0.052, "Pt3": 0.069, "Pt4": 0.026}, "spins along a": {"Mn": 0.021, "Ni": -0.015, "Pt1": 0.018, "Pt2": 0.068, "Pt3": 0.045, "Pt4": 0.03}}}, "structure": {"cell": {"a": 3.868, "c": 11.635}, "sites": [["Mn", "1a", 0, 0, 0], ["Ni", "2g", 0, 0, 0.3387], ["Pt", "1c", 0.5, 0.5, 0], ["Pt", "2e", 0, 0.5, 0.5], ["Pt", "2h", 0.5, 0.5, 0.3345], ["Pt", "4i", 0, 0.5, 0.1698]], "relaxed_in": "r²SCAN", "starting_structure": "a calculated one from the Alexandria database"}, "ground_state": {"method": "r²SCAN", "program": "dft", "energy_above_hull_meV_per_atom": 13, "magnetic_order": "ferromagnetic"}, "notes_on_the_results": {"notes": ["Spin–orbit coupling is added to the collinear state by second variation. In r²SCAN the spin moments within atomic spheres are Mn 4.05, Ni 0.98, Pt1 0.25, Pt2 0.22, Pt3 0.22, Pt4 0.20 μB. The magnetic atoms are taken to be those of Mn and Ni.", "The spins lie in the plane at right angles to c. Along c they cost 0.303 meV per magnetic atom more, so K = −0.84 MJ/m³, to within about 0.26 from the k-points and their smearing.", "In meV per magnetic atom, the energy along a less that along c is made of −0.286 from spin–orbit coupling in second variation and −0.016 from the dipolar fields of every atom's moment (without a sample's shape). Half the change in each element's spin–orbit energy is Mn −0.012, Ni +0.046, Pt −0.273. That splits what two elements cause together equally between them, and would add up to the first part if second order were exact.", "As a magnet it has no easy axis, and so no magnetic hardness."]}, "run_times": {"this_property": ["r²SCAN single point with force-theorem magnetic anisotropy, 3 runs (12 atoms, 288 k-points, spin-polarised): from 81 s (2,304-point k-mesh for the non-self-consistent bands) to 3.7 min (7,776-point k-mesh for the non-self-consistent bands) on 16 vCPUs, summing to 6.7 min.", "pymatgen, Ewald sums of magnetic dipoles: 1 s on 4 vCPUs (Intel Xeon).", "Together these used 1.8 vCPU-hours."]}}